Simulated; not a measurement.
{"formula": "MgVAs2O7", "space_group": "P2_1/c", "property": "Bader charges", "method": {"name": "r²SCAN+U (U = 1 eV on V), with Bader's analysis of the density", "program": "our DFT code", "known_error": "In our tests on over 100 crystals, our DFT code's and VASP's mean charges of an element differed by 0.01 e in the median, and by about 0.3 e at most, in perchlorates, where our DFT code's match a calculation with all the electrons."}, "notes": ["Sites are numbered by element in the order of the structure's list, and are given only where an element's atoms differ by 0.05 e or more.", "A Bader charge is not an oxidation state: in a salt it's usually smaller, and in an alloy it also counts how the atoms share the space.", "Our own script averages the atoms' charges, and gives any maximum of the density on a bond between two like atoms of a non-metal or metalloid to those atoms.", "The remaining notes are on the crystal's structure and ground state.", "r²SCAN+U can choose the wrong magnetic order, or give one to a crystal that really has none.", "A U can give moments to a compound with one d electron that really has none, as it does the metal SrVO₃, and VO₂, whose ions really pair."], "caution": "The crystal's structure or ground state is in some doubt; see the notes after the results.", "structure": {"cell": {"a": 7.809, "b": 8.01, "c": 10.544, "beta": 121.68}, "sites": [["Mg", "4e", 0.2302, 0.0732, 0.119], ["V", "4e", 0.3138, 0.0527, 0.7049], ["As", "4e", 0.0319, 0.7224, 0.7331], ["As", "4e", 0.4486, 0.7157, 0.0261], ["O", "4e", 0.0215, 0.5767, 0.6149], ["O", "4e", 0.1396, 0.6018, 0.219], ["O", "4e", 0.1773, 0.666, 0.9184], ["O", "4e", 0.1901, 0.2458, 0.7792], ["O", "4e", 0.2555, 0.1854, 0.5704], ["O", "4e", 0.4375, 0.5915, 0.6111], ["O", "4e", 0.491, 0.5892, 0.1773]], "relaxed_in": "r²SCAN+U (U = 1 eV on V)", "starting_structure": "a calculated one from the Materials Project"}, "values": {"mean_charges_e": {"Mg": 1.78, "V": 2.16, "As": 2.36, "O": -1.24}, "charges_of_unlike_sites_e": {"As1": 2.88, "As2": 1.84, "O1": -1.35, "O2": -1.24, "O3": -1.21, "O4": -1.27, "O5": -1.03, "O6": -1.27, "O7": -1.29}, "mean_basin_volumes_Å3": {"Mg": 5.1, "V": 8.0, "As": 11.2, "O": 15.0}}, "ground_state": {"method": "r²SCAN+U", "program": "our DFT code", "energy_above_hull_meV_per_atom": 70, "magnetic_order": "ferromagnetic", "kind_of_order_is_decided_in_this_method": false}, "notes_on_the_results": {"notes": ["The remaining notes are on the crystal's structure and ground state.", "The magnetic order is undecided, since the lowest states are too close to rank with confidence.", "The gap depends on the order: in r²SCAN+U and on the same k-points, another state, with opposed spins and no net moment, has a gap that is 0.09 eV wider."]}, "run_times": {"this_property": ["Our DFT code, r²SCAN+U single point with Bader charges (44 atoms, 72 k-points, spin-polarised): 2.5 min on 16 vCPUs (Intel Xeon)."]}}